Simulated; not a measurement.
{"formula": "Ba2ZnPtO6", "space_group": "Fm-3m", "property": "orbital make-up of the electronic states", "method": {"name": "r²SCAN, with Löwdin's projections of the states", "program": "our DFT code", "known_error": "In our tests on 61 crystals, our DFT code and VASP agreed within 0.05 eV on a centre and 1 point on a share nine times in ten, but another choice of orbitals often changes a share by 10 to 60% of itself, and typically moves a centre by 0.1 eV, or by 0.3 for an early metal's d and 0.7 for a metal's p."}, "notes": ["Our DFT code projects the states on free atoms' orbitals, made orthogonal by Löwdin's method, and our own script averages over energy, so counts and shares are approximate.", "A shell's centre is the mean energy of the middle 80% of its filled states, over all its element's atoms, and its marks are the means around their 10% and 90% points. Its count includes its share of the bonds, so a formally empty shell has one too.", "What a shell has below the lowest energy that is counted, as in the 2s bands of N, O and F, is left out, so its count can be short.", "In our tests against measurement (in arXiv:1505.05245 and arXiv:2007.11150), r²SCAN put the d states of Zn and Cd 1.6 to 3.2 eV too high.", "Energies are from the Fermi level, and states are counted down to −12 eV, or −17 for Ba 5p and Zn 3d. A shell may have gaps between its marks, so its centre is a mean and needn't be a level. Weight in a distant band can pull a mark far out, and the centre too.", "Densities of states are of both spins, and are converged to about 5%, except beside narrow peaks and in dips. Those at the Fermi level are averaged over about 0.1 eV, so beside a steep edge they take in its tail.", "The rest of the states lies in shells that aren't named, such as most elements' outer s, or in no orbital, as between the atoms. Most metals' empty p shells aren't projected on, so their neighbours' counts and shares take in part of that weight.", "The empty d shell of Ba is projected on for the shares, and not for the counts.", "The d shell of Ba is wide enough to take in part of the neighbours' states, so its weight at the Fermi level can be too high.", "These states are calculated without spin–orbit coupling, which would split Ba 5p and Pt 5d.", "The remaining notes are on the crystal's structure and ground state.", "Without a U, r²SCAN can turn an insulating oxide or halide with moments into a metal.", "The magnetic orders were compared without spin–orbit coupling, which is strong on Pt, and can change which is lowest.", "r²SCAN can give a metal moments that are too large, or that the real one lacks, and can choose the wrong order."], "caution": "The crystal's structure or ground state is in some doubt; see the notes after the results.", "values": {"filled_shells": {"Ba 5p": {"electrons_per_atom": 5.9, "centre_eV": -10.7, "lower_mark_eV": -11.0, "upper_mark_eV": -9.3}, "Zn 3d": {"electrons_per_atom": 9.9, "centre_eV": -5.28, "lower_mark_eV": -6.3, "upper_mark_eV": -3.2}, "Pt 5d": {"electrons_per_atom": 7.2, "centre_eV": -5.22, "lower_mark_eV": -7.1, "upper_mark_eV": -0.7}, "O 2p": {"electrons_per_atom": 5.1, "centre_eV": -2.58, "lower_mark_eV": -6.4, "upper_mark_eV": -0.8}}, "states_at_the_fermi_level_per_eV_per_atom": 0.31, "mean_states_per_eV_per_atom_in_ranges_from_the_fermi_level": {"−1.5 to 0 eV": 0.78, "−0.3 to 0 eV": 0.26, "0 to 0.3 eV": 0.53, "0 to 1.5 eV": 0.13}, "shares_at_the_fermi_level_percent": {"O 2p": 60, "Pt 5d": 31, "Ba 5d": 4, "the rest": 4}, "states_at_the_fermi_level_per_eV_per_atom_of_its_element": {"Ba 5d": 0.07, "Zn 3d": 0.014, "Pt 5d": 0.96, "O 2p": 0.31}}, "structure": {"cell": {"a": 8.1}, "sites": [["Ba", "8c", 0.25, 0.25, 0.25], ["Zn", "4a", 0, 0, 0], ["Pt", "4b", 0.5, 0.5, 0.5], ["O", "24e", 0.2575, 0, 0]], "relaxed_in": "r²SCAN", "starting_structure": "a calculated one from the Alexandria database"}, "ground_state": {"method": "r²SCAN", "program": "our DFT code", "energy_above_hull_meV_per_atom": 27, "magnetic_order": "ferromagnetic"}, "notes_on_the_results": {"notes": ["Within 1.5 eV of the Fermi level the density of states, per eV and atom and averaged over about 0.1 eV, is highest (1.21) at the lower end of that range. Unaveraged, it is under 0.002, as in a gap or a very light band, from about +0.41 to +1.36 eV.", "The remaining notes are on the crystal's structure and ground state.", "By the formula's charges, its Pt has four 5d electrons, and in an octahedron spin–orbit coupling usually leaves such an ion with no moment (J = 0). So the real crystal may well have no moments on Pt, and no order of them. In our tests K₂OsBr₆ and Ba₂YIrO₆ kept their moments even with the coupling, though both are really non-magnetic (Warzanowski et al., doi:10.1103/PhysRevB.108.125120, 2023; and Hammerath et al., arXiv:1707.06027, 2017)."]}, "run_times": {"this_property": ["Our DFT code, r²SCAN single point with density of states, 2 runs (10 atoms, 8×8×8 k-mesh, 14×14×14 k-mesh for the density of states, spin-polarised): 15 to 18 s each on 16 vCPUs (AMD EPYC).", "Of these, the runs added for the analysis of the shells (methods run: r²SCAN) used 4.8 vCPU-minutes.", "Of these, the runs added for the analysis of the Fermi level (methods run: r²SCAN) used 4.0 vCPU-minutes.", "A calculation may also rest on runs that weren't added for it."]}}